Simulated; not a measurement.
{"formula": "CaIr0.25Pt0.75O3", "space_group": "Cmcm", "property": "random alloy", "of": {"alloy": "CaIr1-xPtxO3", "x": 0.75}, "method": {"name": "r²SCAN on a special quasirandom cell of 80 atoms, at 0 K and without the entropy of mixing; the gap is HSE06's without spin–orbit coupling, from that cell's highest filled level to its lowest empty one", "program": "The DFT code, and icet 4.0 for the arrangement", "known_error": "In our one test on a magnet of a 4d or 5d metal HSE06's gap was about 2 eV wider than the measured one, and in 44 magnetic insulators of 3d metals it missed by 0.7 eV on average."}, "notes": ["The gap is that of one small arrangement, whose outermost levels may lie on a few atoms, so it can differ in a larger cell.", "In our tests two codes' mixing energies differed by up to 1.3 meV per atom, which here would be 0.03 eV in the interaction parameter.", "Without a U, r²SCAN's gap in a compound with moments on an open d shell can be several times too narrow, or missing.", "HSE06 can hold up the moments of an open d shell, and open a false gap in a compound that is really a metal, or make a real gap far too wide.", "r²SCAN can choose the wrong magnetic order for an end member, or give one to a crystal that really has none.", "Spin–orbit coupling is left out, though it is strong on Ir, and can change or remove the moments, and with them the order and any gap.", "The cell holds only 4 Ir atoms, so it is a rough stand-in for a random alloy.", "The distances are means over each shared site's 6 nearest atoms.", "The formation energy is relative to fcc Ca, fcc Pt, fcc Ir and O₂ molecules."], "caution": "Some of these results are doubtful; see the notes after them.", "values": {"band_gap_eV": 1.95, "mixing_energy_meV_per_atom": -1.7, "interaction_parameter_eV_per_shared_site": -0.044, "formation_energy_eV_per_atom": -1.822, "net_spin_moment_μB_per_atom": 0.0, "mean_sizes_of_spin_moments_in_atomic_spheres_μB": {"Ir": 0.41}, "density_g_per_cm3": 8.23, "volume_Å3_per_atom": 11.39, "volume_above_vegards_law_percent": 0.0, "mean_nearest_neighbour_distances_Å": {"Ir–O": 2.02, "Pt–O": 2.04}}, "structure": {"cell": {"a": 3.151, "b": 9.87, "c": 7.324}, "sites": [["Ca", "4c", 0, 0.249, 0.25], [{"Ir": 0.25, "Pt": 0.75}, "4a", 0, 0, 0], ["O", "4c", 0, 0.9182, 0.25], ["O", "8f", 0, 0.3724, 0.5476]], "relaxed_in": "r²SCAN", "starting_structure": "one between the relaxed CaIrO3 and CaPtO3, both begun in the structure of CaIrO3, which is a measured one from the Crystallography Open Database"}, "ground_state": {"method": "r²SCAN", "program": "dft", "energy_above_hull_meV_per_atom": 2}, "notes_on_the_results": {"notes": ["Those differ slightly, which adds to the error of any difference between the runs, and can by itself fail a check.", "Among measured and predicted phases the hull is of CaPtO3 (Cmcm), Ca5Ir3O12 (P-62m) and CaPt3O6 (Cmmm), and lies 4 meV per atom below the end members in this structure, from which the mixing energy is taken.", "The cell's spins were started in the antiferromagnetic order that was found for CaIrO3. No other start was tried, so a lower state may exist, and a real alloy's spins may be disordered. The mixing energy is taken from each end member's own lowest state, which for CaPtO3 has no moments.", "Of its spins, 1 of the 4 on Ir ended reversed.", "The structure is the supercell's average, in CaIrO3's symmetry, and the atoms lie up to 0.07 Å from its sites. A learned potential took the relaxation's first steps, and DFT finished it."]}, "run_times": {"this_property": ["r²SCAN single point, 19 runs: from 6 s (10 atoms, 288 k-points, light settings) to 84 s (20 atoms, 160 k-points, spin-polarised, light settings) on 4 vCPUs, summing to 10 min.", "r²SCAN relaxation, 3 runs (10 atoms, spin-polarised): from 28 s (400 k-points, 6 steps) to 51 s (864 k-points, 4 steps) on 4 vCPUs, summing to 1.9 min.", "r²SCAN relaxation, 2 runs (20 atoms, spin-polarised): 4 s (432 k-points, 4 steps) and 4 s (192 k-points, 5 steps) on one H100 GPU.", "r²SCAN single point with band energies (20 atoms, 432 k-points, bands at 188 k-points, spin-polarised): 69 s on 16 vCPUs (Intel Xeon Platinum 8488C).", "r²SCAN single point with band energies, 2 runs (20 atoms, 432 k-points, spin-polarised): 83 s (bands at 10 k-points) and 1.7 min (bands at 14 k-points) on 4 vCPUs (Intel Xeon 6975P-C).", "r²SCAN single point with density of states (20 atoms, 108 k-points, 864-point k-mesh for the density of states, spin-polarised): 2.7 min on 4 vCPUs (Intel Xeon 6975P-C).", "r²SCAN+SOC single point with density of states (20 atoms, 108 k-points, 864-point k-mesh for the density of states): 4.7 min on 16 vCPUs (AMD EPYC).", "r²SCAN+SOC single point with band energies (20 atoms, 108 k-points, bands at 12 k-points): 19 min on 4 vCPUs (AMD EPYC 7R43).", "The learned potential PET-MAD, first guess at the structure, which DFT may not use (10 atoms): 11 s on 4 vCPUs (AMD EPYC).", "r²SCAN single point, 2 runs (10 atoms): 10 s (96 k-points, spin-polarised) and 12 s (400 k-points) on 4 vCPUs.", "r²SCAN single point (80 atoms, 120 k-points, spin-polarised): 11 min on 16 vCPUs (AMD EPYC).", "r²SCAN relaxation (10 atoms, 96 k-points, 6 steps): 14 s on 4 vCPUs (AMD EPYC).", "r²SCAN relaxation (80 atoms, 120 k-points, spin-polarised, 5 steps): 7.8 min on 32 vCPUs (AMD EPYC).", "r²SCAN single point with band energies, 2 runs (10 atoms, 96 k-points): 8 s (bands at 31 k-points) and 10 s (bands at 101 k-points) on 4 vCPUs.", "r²SCAN single point with band energies, 3 runs (80 atoms, 120 k-points, spin-polarised): from 9.0 min (bands at 30 k-points) to 15 min (bands at 108 k-points) on 16 vCPUs (AMD EPYC), summing to 34 min.", "The learned potential PET-OMat, relaxations of the shaken end members, with the choice of their supercell (80 atoms): 43 s on 4 vCPUs (AMD EPYC).", "icet and the learned potential PET-OMat, search for a special quasirandom structure, and its relaxation to start DFT from (80 atoms): 41 s on 4 vCPUs (AMD EPYC).", "r²SCAN relaxation (80 atoms, 64 k-points, spin-polarised, 5 steps): 2.4 h on 16 vCPUs (AMD EPYC).", "HSE06 single point with band energies (80 atoms, 6 k-points, bands at 3 k-points, spin-polarised): 3.5 min on 32 vCPUs (AMD EPYC).", "Together these used 61 vCPU-hours and 8 s of an H100.", "Of these, the runs added for a random alloy's supercell (methods run: r²SCAN, a learned potential, HSE06) used 58 vCPU-hours and 8 s of an H100.", "A calculation may also rest on runs that weren't added for it.", "Its runs, timed or not, include those on its pure end members."]}}